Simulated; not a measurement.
{"material": "amorphous Si₃₇B₃₃Al₃₀ oxide", "nominal_atomic_percent": {"Al": 11.17, "B": 12.29, "O": 62.76, "Si": 13.78}, "how_its_cells_were_made": "The learned potential PET-MAD-S 1.6 cooled 6 melts of about 102 atoms (starting temperature 4200 to 4500 K) at 120 K/ps, with its pressure corrected to DFT's, to 45% of their starting temperature, and then to 300 K in a few ps. VASP, in r²SCAN+rVV10 without spin, then relaxed each glass's atoms and volume at 0 K. Springs kept the hot anions from pairing. So fast a quench leaves more disorder than a real glass has, and the composition may really crystallise or unmix.", "cell": "Number 4 of 6. One cell's values scatter about the glass's.", "atoms_in_the_cell": {"Al": 12, "B": 12, "O": 64, "Si": 14}, "structure": {"method": "A learned potential's quench, last relaxed in r²SCAN+rVV10 by our DFT code.", "cubic_cell_side_angstrom": 11.08, "positions_angstrom": {"Al": [[9.81, 0.36, 2.48], [4.81, 6.58, 10.85], [8.24, 4.08, 6.91], [0.27, 6.99, 0.66], [7.53, 1.06, 7.75], [5.12, 10.77, 7.4], [5.0, 2.24, 9.33], [6.94, 9.18, 6.17], [0.66, 1.92, 6.64], [9.74, 5.79, 9.3], [4.72, 9.58, 1.64], [8.01, 4.46, 3.62]], "B": [[3.0, 0.51, 5.76], [5.2, 4.42, 7.66], [4.34, 5.28, 4.08], [6.89, 2.03, 0.72], [3.2, 3.4, 2.7], [2.93, 7.79, 1.31], [2.06, 5.79, 4.76], [0.08, 1.57, 0.22], [1.82, 9.61, 2.54], [5.05, 9.22, 9.69], [7.83, 6.85, 2.07], [2.03, 3.2, 0.48]], "O": [[8.68, 1.05, 9.04], [3.65, 0.35, 4.55], [3.33, 6.18, 10.05], [6.44, 9.55, 1.26], [3.3, 6.15, 4.28], [7.09, 10.46, 7.33], [8.23, 9.34, 10.32], [1.98, 3.88, 10.38], [1.91, 4.72, 5.57], [5.26, 3.85, 8.87], [10.01, 8.02, 4.45], [3.48, 0.33, 6.96], [10.41, 10.07, 9.18], [1.83, 5.3, 8.15], [5.6, 5.62, 4.53], [5.73, 1.2, 8.17], [4.82, 9.36, 3.35], [1.67, 0.94, 5.38], [7.76, 7.34, 0.81], [9.34, 9.82, 2.65], [3.04, 3.59, 1.36], [4.15, 4.14, 3.36], [2.45, 2.5, 3.41], [4.33, 0.32, 1.63], [10.83, 0.8, 7.48], [7.93, 9.58, 4.85], [8.79, 1.31, 3.76], [9.54, 7.48, 9.0], [1.02, 8.76, 3.18], [1.95, 6.94, 1.16], [10.2, 0.97, 0.96], [5.82, 8.1, 10.21], [4.83, 9.38, 8.42], [6.9, 3.14, 3.61], [6.18, 0.6, 4.1], [2.76, 9.17, 1.62], [4.58, 10.08, 10.68], [1.97, 2.82, 7.3], [0.43, 5.94, 10.24], [9.6, 3.78, 3.41], [0.09, 1.45, 9.95], [3.65, 1.5, 10.17], [6.75, 7.44, 6.24], [9.36, 4.79, 7.95], [5.3, 9.88, 5.8], [0.96, 6.47, 4.44], [7.98, 5.14, 5.3], [7.8, 2.45, 6.73], [0.03, 1.41, 3.46], [1.77, 10.95, 2.74], [7.4, 3.26, 0.58], [6.04, 5.43, 0.05], [10.6, 6.7, 2.22], [7.86, 7.54, 3.2], [6.38, 4.96, 7.1], [7.2, 1.23, 1.77], [7.74, 5.43, 2.09], [8.79, 5.22, 10.67], [4.29, 7.61, 1.14], [1.11, 2.27, 0.86], [4.07, 4.53, 6.92], [5.94, 1.56, 10.87], [10.57, 2.74, 5.63], [10.65, 8.45, 0.1]], "Si": [[8.77, 8.81, 3.77], [1.95, 5.38, 9.76], [6.6, 5.96, 5.75], [0.11, 7.44, 3.51], [2.44, 4.31, 7.03], [10.02, 2.47, 4.19], [7.49, 4.87, 0.41], [1.68, 1.15, 3.7], [5.04, 10.55, 4.35], [9.75, 8.8, 9.9], [7.16, 1.6, 3.36], [7.13, 8.68, 0.16], [4.5, 0.61, 0.1], [10.21, 0.57, 8.94]]}}, "density": {"method": "The volume that VASP's r²SCAN+rVV10 gave after the learned potential's quench.", "known_error": "It was 4% from the measured density (root mean square) in 45 oxide glasses and dense films.", "g_per_cm3": 2.28}, "thermal_conductivity": {"method": "Calculated by the harmonic theory of Allen and Feldman, in r²SCAN+rVV10 without spin, by our plane-wave PAW DFT code. That relaxed the cell's atoms again at its volume, to 0.003 eV/Å, and found its force constants by perturbation theory, at 500 eV and Γ. They were interpolated to 4×4×4 wavevectors, with the long-ranged forces of the Born charges. A mode's diffusivity sums its couplings to the others by the heat flux, and we gave that sum's delta function a Gaussian's standard deviation of 1.6 meV, which is four spacings of the lower half of the modes. The modes have Bose–Einstein statistics, and the structure is frozen at every temperature. Anharmonicity, the long free paths of sound waves, any electrons' heat and a film's interfaces are left out.", "known_error": "It usually reads low, and it failed its check on films. For about 55 bulk oxide glasses at room temperature, it gave a median 0.8 of the measured value, and 0.65 to 1.1 for eight in ten. About a quarter of those were measured as diffusivities, which we multiplied by our own heat capacities. For 19 oxide and nitride films the median was 0.8 too, but that range was 0.5 to 1.6, and it predicted the changes between one laboratory's films no better than assuming none. In–Zn and In–Ga–Zn oxides read 0.45 to 0.75, and no oxide of Hf or Zr could be checked. Other temperatures are nearly unchecked, and the cold values can be much lower still, as Si₃N₄'s was at 100 K.", "cautions": ["Some of these results are doubtful; see the notes after them."], "at_300_k_w_per_m_k": 0.812, "along_x_y_and_z_at_300_k_w_per_m_k": [0.804, 0.851, 0.781], "by_temperature_w_per_m_k": {"100 K": 0.397, "150 K": 0.554, "200 K": 0.667, "250 K": 0.75, "300 K": 0.812, "400 K": 0.897, "500 K": 0.95, "600 K": 0.985}, "notes_on_the_results": {"cautions": ["In this cell, some interpolated modes away from Γ are imaginary, and are left out."]}}, "dielectric_response": {"method": "Perturbation theory in r²SCAN+rVV10 by our DFT code, on a shifted 2×2×2 mesh, with the ions' part from the harmonic modes at Γ. One soft mode can dominate that part in a cell.", "known_error": "These weren't themselves checked against measurements. In 356 oxide cells both constants were a median 2% above those of a method in VASP, whose static constant erred by about 25% against measured oxides. That one was 1.6 to 1.8 times too high for five of nine films with much La or Zr, and only 0.4 to 0.6 of the four highest measured constants, those of Nb₂O₅, SrTa₂O₆, LaLuO₃ and a bismuth borate.", "electronic_dielectric_constant": 2.3, "static_dielectric_constant": 4.89, "mean_born_charges_e": {"Al": 2.68, "B": 2.24, "O": -1.62, "Si": 3.2}}, "run_times": ["r²SCAN+rVV10 relaxation, perturbation theory with a field and Allen–Feldman sums in our DFT code (102 atoms): 408 s on 16 vCPUs (Intel Xeon)."]}